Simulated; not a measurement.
{"formula": "RbCuAl(PO4)2", "space_group": "P2_1/c", "property": "magnetic ground state among collinear orders", "method": {"name": "r²SCAN+U (U = 3 eV on Cu)", "program": "dft", "known_error": "It can choose the wrong order, or give one to a crystal that really has none, and on three antiferromagnets of divalent Cu in our tests, r²SCAN with a U made the strongest coupling 1.3 to 1.9 times the measured one. Its competing phases and elements may have used any of our builds. Put on one zero, their energies agreed within 0.13 meV per atom in nine of ten, but about one magnetic run in fifty ended in another state."}, "notes": ["The moments are spins alone, and a site's is that within a sphere whose radius is about 0.4 of its atom's shortest bond.", "A label such as O7 counts that element's sites, in the structure's order.", "In our tests on ten oxides and oxychlorides of divalent Cu, the gap in r²SCAN with a U missed measured ones by 0.4 eV on average, and was from 1.0 too narrow to 0.4 too wide."], "caution": "Some of these results are doubtful; see the notes after them.", "values": {"magnetic_order": "antiferromagnetic", "kind_of_order_is_decided_in_this_method": true, "net_moment_μB_per_formula_unit": 0.0, "site_moments_μB": {"Cu": [0.74, -0.74], "O7": [0.06, -0.06], "O8": [0.06, -0.06]}, "list_of_orders": [{"order": "the ground state's order (spins opposed in all of the Cu–Cu pairs at 2.89 Å, all at 2.98 Å and none at 7.51 Å)", "energy_meV_per_magnetic_atom": -1.3}, {"order": "spins opposed in all of the Cu–Cu pairs at 2.89 Å, all at 2.98 Å and half at 7.51 Å", "energy_meV_per_magnetic_atom": -1.3}, {"order": "spins opposed in all of the Cu–Cu pairs at 2.89 Å, all at 2.98 Å and all at 7.51 Å", "energy_meV_per_magnetic_atom": -1.3}, {"order": "spins opposed in half of the Cu–Cu pairs at 2.89 Å, half at 2.98 Å and half at 7.51 Å", "energy_meV_per_magnetic_atom": -0.6}, {"order": "parallel spins", "energy_meV_per_magnetic_atom": 0}]}, "structure": {"cell": {"a": 5.067, "b": 14.1, "c": 9.364, "beta": 100.24}, "sites": [["Rb", "4e", 0.2125, 0.1734, 0.2864], ["Cu", "4e", 0.2389, 0.0417, 0.9512], ["Al", "4e", 0.247, 0.6298, 0.8897], ["P", "4e", 0.2747, 0.6718, 0.5496], ["P", "4e", 0.2783, 0.0122, 0.6643], ["O", "4e", 0.0085, 0.0503, 0.6965], ["O", "4e", 0.0959, 0.5857, 0.485], ["O", "4e", 0.1596, 0.7418, 0.9594], ["O", "4e", 0.2298, 0.5782, 0.075], ["O", "4e", 0.2522, 0.688, 0.7082], ["O", "4e", 0.4103, 0.0906, 0.5868], ["O", "4e", 0.4329, 0.1594, 0.9695], ["O", "4e", 0.4516, 0.5101, 0.3128]], "relaxed_in": "r²SCAN+U (U = 3 eV on Cu)", "starting_structure": "a calculated one from the Materials Project"}, "ground_state": {"method": "r²SCAN+U", "program": "dft", "energy_above_hull_meV_per_atom": 0}, "notes_on_the_results": {"notes": ["By their coarse meshes of k-points, the list's energies can be several meV off.", "Spins are opposed in all of the Cu–Cu pairs at 2.89 Å and in all at 2.98 Å. The spins form alternating (100) layers, 2.4 to 2.6 Å apart.", "This is the lowest state found from 14 collinear starts. The list's distances and energies, per Cu, are from rougher runs with fewer k-points, on the structure relaxed from parallel spins. With the full k-points, and relaxed only where that promised a gain, this state lies 1.3 meV per Cu below parallel spins. Relaxing this order promised next to no gain, so its structure is the one to which the parallel start relaxed. The list leaves out further states, from −0.4 up.", "The electrons with a U may settle in several states, and this is the lowest that a search found in this cell."]}}